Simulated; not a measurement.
{"formula": "C2H18N8O8P2", "space_group": "P-1", "property": "spin–orbit splittings at the band edges", "method": {"name": "r²SCAN with spin–orbit coupling", "program": "dft", "known_error": "In our tests on 11 semiconductors with no atom heavier than tellurium, r²SCAN's split-off energies were typically 5% under the measured ones (in Carrier and Wei, arXiv:cond-mat/0403409), while its gaps are usually too narrow, and its spin splittings have had only one test against measurement (Sakano et al., arXiv:1205.3005)."}, "notes": ["The bands, and so the gap, were made self-consistent with spin–orbit coupling, with no atom moved.", "The crystal has an inversion, which with time reversal keeps every level twofold, so no band's spins are split.", "Coordinates of k are in the reciprocal axes of the conventional cell.", "The remaining notes are on the crystal's structure and ground state.", "The gap in r²SCAN+rVV10 is typically 20 to 30% too narrow, by our tests."], "values": {"r²SCAN_gap_without_the_coupling_eV": 5.68, "r²SCAN_gap_with_the_coupling_eV": 5.68, "valence_top_at": "zone-boundary point k = (0.5, 0, 0)", "conduction_bottom_at": "Γ", "valence_spin_splitting_meV": 0, "valence_spin_splitting_coefficient_α_eV_Å": 0, "conduction_spin_splitting_meV": 0, "conduction_spin_splitting_coefficient_α_eV_Å": 0}, "structure": {"cell": {"a": 6.736, "b": 6.649, "c": 7.363, "alpha": 84.74, "beta": 80.24, "gamma": 81.77}, "sites": [["C", "2i", 0.0567, 0.2425, 0.4457], ["H", "1a", 0, 0, 0], ["H", "1d", 0.5, 0, 0], ["H", "2i", 0.0752, 0.2329, 0.7211], ["H", "2i", 0.0888, 0.2382, 0.1655], ["H", "2i", 0.22, 0.7055, 0.6319], ["H", "2i", 0.221, 0.7159, 0.3945], ["H", "2i", 0.3142, 0.2156, 0.26], ["H", "2i", 0.4119, 0.3314, 0.6163], ["H", "2i", 0.4132, 0.086, 0.6369], ["H", "2i", 0.444, 0.488, 0.8447], ["P", "2i", 0.2874, 0.7487, 0.9995], ["O", "2i", 0.0572, 0.8239, 0.0336], ["O", "2i", 0.3086, 0.5829, 0.8544], ["O", "2i", 0.3624, 0.6537, 0.1741], ["O", "2i", 0.4071, 0.9213, 0.9067], ["N", "2i", 0.1536, 0.2425, 0.5897], ["N", "2i", 0.1608, 0.2318, 0.2765], ["N", "2i", 0.1454, 0.7494, 0.5231], ["N", "2i", 0.3668, 0.2147, 0.5606]], "relaxed_in": "r²SCAN+rVV10", "starting_structure": "a calculated one from the Materials Project"}, "ground_state": {"method": "r²SCAN+rVV10", "program": "dft", "energy_above_hull_meV_per_atom": 96, "magnetic_order": "none"}, "notes_on_the_results": {"notes": ["Without the coupling, neither edge is a threefold level that lies clear of the other bands, so no split-off energy is given."]}, "run_times": {"this_property": ["r²SCAN single point, 2 runs (38 atoms): 7 s (36 k-points) and 15 s (140 k-points) on 16 vCPUs (AMD EPYC).", "r²SCAN single point with band energies, 2 runs (38 atoms, 36 k-points): 8 s (bands at 37 k-points) and 17 s (bands at 125 k-points) on 16 vCPUs (AMD EPYC).", "r²SCAN+SOC single point with band energies (38 atoms, 36 k-points, with a search for the band edges over many further k-points): 19 s on 16 vCPUs (AMD EPYC).", "Together these used 18 vCPU-minutes."]}}